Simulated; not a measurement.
{"formula": "Ba(BF4)F", "space_group": "Amm2", "property": "infrared spectrum", "method": {"name": "r²SCAN, from the harmonic vibrations at Γ and the Born charges", "program": "dft", "known_error": "In our tests of r²SCAN on 200 measured infrared and Raman lines of 41 crystals, half of the frequencies were within 1.6% and nine in ten within 7%, soft ones worst, but no intensity was compared with a measurement."}, "notes": ["By symmetry, the optical modes are 2A2, seen in Raman spectra alone; and 6A1 + 5B1 + 5B2, seen in both Raman and infrared spectra.", "Only a few kinds of bond are examined in naming a mode's motion, so it may also stretch others.", "The lines are at their harmonic, transverse frequencies, and a negative one is imaginary. Stability away from Γ wasn't calculated. Intensities are areas, averaged over directions and for a mole of the formula as it's written. A relative one has the largest as 100, and is null where symmetry forbids the line. Brackets give the direction of the field that is absorbed. Only the main shares of the kinetic energy are given.", "The remaining notes are on the crystal's structure and ground state.", "The gap of a halide in r²SCAN is typically 25 to 35% too narrow, by our tests."], "caution": "Some of these results are doubtful; see the notes after them.", "values": {"infrared_active_lines": 16, "strongest_line_cm-1": null, "as_calculated_for_the_unstable_structure": {"strongest_line_cm-1": 1036, "its_intensity_km_per_mol": 785, "total_intensity_km_per_mol": 2607, "highest_polar_longitudinal_frequency_cm-1": 1164, "lines": [{"frequency_cm-1": -57, "symmetry": "B2 (∥ b)", "relative_intensity": 0, "raman_active": true, "kinetic_energy": "F 98%", "motion": "turns BF₄ groups"}, {"frequency_cm-1": 96, "symmetry": "B2 (∥ b)", "relative_intensity": 11, "raman_active": true, "kinetic_energy": "F 55%, Ba 39%", "motion": "shifts BF₄ groups"}, {"frequency_cm-1": 105, "symmetry": "A1 (∥ c)", "relative_intensity": 7, "raman_active": true, "kinetic_energy": "F 55%, Ba 37%", "motion": "shifts BF₄ groups"}, {"frequency_cm-1": 115, "symmetry": "B1 (∥ a)", "relative_intensity": 7, "raman_active": true, "kinetic_energy": "F 68%, Ba 28%"}, {"frequency_cm-1": 121, "symmetry": "A2", "relative_intensity": null, "raman_active": true, "kinetic_energy": "F 100%", "motion": "turns BF₄ groups"}, {"frequency_cm-1": 149, "symmetry": "B1 (∥ a)", "relative_intensity": 10, "raman_active": true, "kinetic_energy": "F 85%"}, {"frequency_cm-1": 174, "symmetry": "B1 (∥ a)", "relative_intensity": 0, "raman_active": true, "kinetic_energy": "F 96%"}, {"frequency_cm-1": 200, "symmetry": "B2 (∥ b)", "relative_intensity": 13, "raman_active": true, "kinetic_energy": "F 96%"}, {"frequency_cm-1": 220, "symmetry": "A1 (∥ c)", "relative_intensity": 19, "raman_active": true, "kinetic_energy": "F 94%"}, {"frequency_cm-1": 356, "symmetry": "A1 (∥ c)", "relative_intensity": 0, "raman_active": true, "kinetic_energy": "F 100%", "motion": "bends BF₄ groups"}, {"frequency_cm-1": 376, "symmetry": "A2", "relative_intensity": null, "raman_active": true, "kinetic_energy": "F 100%", "motion": "bends BF₄ groups"}, {"frequency_cm-1": 520, "symmetry": "A1 (∥ c)", "relative_intensity": 1, "raman_active": true, "kinetic_energy": "F 90%", "motion": "bends BF₄ groups"}, {"frequency_cm-1": 530, "symmetry": "B2 (∥ b)", "relative_intensity": 2, "raman_active": true, "kinetic_energy": "F 90%", "motion": "bends BF₄ groups"}, {"frequency_cm-1": 546, "symmetry": "B1 (∥ a)", "relative_intensity": 1, "raman_active": true, "kinetic_energy": "F 93%", "motion": "bends BF₄ groups"}, {"frequency_cm-1": 793, "symmetry": "A1 (∥ c)", "relative_intensity": 2, "raman_active": true, "kinetic_energy": "F 99%", "motion": "stretches B–F symmetrically"}, {"frequency_cm-1": 1036, "symmetry": "B1 (∥ a)", "relative_intensity": 100, "raman_active": true, "kinetic_energy": "B 81%, F 19%", "motion": "stretches B–F antisymmetrically"}, {"frequency_cm-1": 1041, "symmetry": "A1 (∥ c)", "relative_intensity": 75, "raman_active": true, "kinetic_energy": "B 77%, F 23%", "motion": "stretches B–F antisymmetrically"}, {"frequency_cm-1": 1088, "symmetry": "B2 (∥ b)", "relative_intensity": 86, "raman_active": true, "kinetic_energy": "B 80%, F 20%", "motion": "stretches B–F antisymmetrically"}]}}, "structure": {"cell": {"a": 5.236, "b": 4.814, "c": 7.627}, "sites": [["Ba", "2a", 0, 0, 0], ["B", "2b", 0.5, 0, 0.4177], ["F", "2a", 0, 0, 0.6592], ["F", "4c", 0.2771, 0, 0.3148], ["F", "4e", 0.5, 0.2386, 0.5203]], "relaxed_in": "r²SCAN", "starting_structure": "a calculated one from the Alexandria database"}, "ground_state": {"method": "r²SCAN", "program": "dft", "energy_above_hull_meV_per_atom": 18, "magnetic_order": "none"}, "notes_on_the_results": {"notes": ["The second strongest line, at 1088 cm⁻¹, is 86% as strong as the strongest, so a small error could make them change places. No line or strength counts as a value, since the structure is unstable.", "The Born charges, as means over directions and each element's atoms, are 2.64 for Ba, 2.40 for B and −1.01 for F. A line's dipole needn't follow from the mean Born charges, since their principal values run from −1.52 to −0.56 for F.", "An imaginary frequency means that in r²SCAN the crystal would distort along that vibration. Moving the atoms along the vibration at 57i cm⁻¹ would lower the space group to Pm.", "The remaining notes are on the crystal's structure and ground state.", "The crystal lies 18 meV per atom above another structure of this formula, one from our own calculations in space group Pmn2_1."]}, "run_times": {"this_property": ["r²SCAN DFPT Γ-point phonons, permittivity and Born charges with their ground state (7 atoms, 90 k-points, further k-points of its own for the field's response): 26 s on 4 vCPUs (Intel Xeon)."]}}